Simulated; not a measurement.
{"formula": "CaCoAuP", "space_group": "P4/nmm", "property": "Bader charges", "method": {"name": "r²SCAN, with Bader's analysis of the density", "program": "our DFT code", "known_error": "In our tests on over 100 crystals, our DFT code's and VASP's mean charges of an element differed by 0.01 e in the median, and by about 0.3 e at most, in perchlorates, where our DFT code's match a calculation with all the electrons."}, "notes": ["A Bader charge is not an oxidation state: in a salt it's usually smaller, and in an alloy it also counts how the atoms share the space.", "Our own script averages the atoms' charges, and gives any maximum of the density on a bond between two like atoms of a non-metal or metalloid to those atoms.", "Electrons between the atoms, as in an electride, count as an atom's unless the density has a maximum there.", "The values leave out spin–orbit coupling.", "The remaining notes are on the crystal's structure and ground state.", "r²SCAN puts the magnetic metals Cr, Fe and Co too low in energy beside many of their compounds, so one that has been made can seem unstable, most of all where that element is among its competing phases.", "r²SCAN can give a metal moments that are too large, or that the real one lacks, and can choose the wrong order."], "caution": "The crystal's structure or ground state is in some doubt; see the notes after the results.", "structure": {"origin_choice": 2, "cell": {"a": 3.813, "c": 9.95}, "sites": [["Ca", "2c", 0.25, 0.25, 0.2503], ["Co", "2a", 0.75, 0.25, 0], ["Au", "2b", 0.75, 0.25, 0.5], ["P", "2c", 0.25, 0.25, 0.8867]], "relaxed_in": "r²SCAN", "starting_structure": "a calculated one from the Alexandria database"}, "values": {"mean_charges_e": {"Ca": 1.43, "Co": 0.07, "Au": -0.53, "P": -0.96}, "mean_basin_volumes_Å3": {"Ca": 13.4, "Co": 11.8, "Au": 25.2, "P": 21.9}}, "ground_state": {"method": "r²SCAN", "program": "our DFT code", "energy_above_hull_meV_per_atom": 48, "magnetic_order": "antiferromagnetic", "kind_of_order_is_decided_in_this_method": false}, "notes_on_the_results": {"notes": ["The remaining notes are on the crystal's structure and ground state.", "The magnetic order is undecided, since the lowest states are too close to rank with confidence."]}, "run_times": {"this_property": ["Our DFT code, r²SCAN single point with Bader charges (16 atoms, 392 k-points, spin-polarised): 40 s on 16 vCPUs (AMD EPYC)."]}}